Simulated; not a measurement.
{"molecule": "As(OH)2", "what": "The cross section and rate for the ionisation of dihydroxoarsenic by electrons, with its polarisability, in the gas", "formula": "H2AsO2", "ligands": {"OH": "hydroxo"}, "about": "Each species is calculated as one molecule in vacuum, in its lowest form found. Molecules are chosen to fill series, and some have never been made.", "series": ["The ions of M(OH)2, in the gas", "The ions of AsX2, in the gas", "The ions of AsH₂₋ₙ(OH)ₙ, in the gas", "The ions of As(OH)ₙ, in the gas"], "method": {"structure": "The lowest form found of the neutral, a doublet, from starts that the learned potential OrbMol-v2 proposed. It was relaxed in ωB97X-D3(BJ), in PySCF.", "cross_section": "The binary-encounter-Bethe (BEB) model of Kim and Rudd (Phys. Rev. A 50, 3954), a formula with no fitted constant, on the binding and kinetic energies of Hartree–Fock orbitals from PySCF 2.15.1. Those are in def2-TZVP. The level with the largest share (96%) of the orbital that ωB97X-D3(BJ)'s ion lacks is moved to ωB97M-V's vertical ionisation energy, as is any that lies above that, and the others keep Hartree–Fock's energies, which are often too deep. The rates depend strongly on those levels, so they're rougher than the peak. It's the total over all the ions that a collision gives, but leaves out excitation followed by autoionisation. Orbitals of like energies are listed together. Atoms beyond Ne have that basis uncontracted, and SBKJC core potentials, after Huo and Kim (Chem. Phys. Lett. 319, 576). Ionisation from those cores is left out.", "on_G₀W₀'s_levels": "The same sum, on ωB97X-D3(BJ)'s orbitals in that basis, with their binding energies from PySCF's G₀W₀ (density-fitted, by analytic continuation), and with no level moved. Each estimates a band of the photoelectron spectrum, without spin–orbit coupling, though beyond about 20 eV a real band often breaks up into satellites. Levels that DFT puts deeper than 40 eV only keep DFT's energies, and are marked so. A level's make-up is Löwdin's, in the free atoms' orbitals. Each spin has levels of its own, which only roughly stand for the ion's multiplets.", "dipole_and_polarisability": "ωB97M-V without its VV10 term, in PySCF, with all electrons in x2c-TZVPPall and diffuse functions. The polarisability is the electronic part alone, from the dipole in small static fields."}, "checks_against_measurements": ["On 13 measured peak cross sections of main-group molecules (etchants, CO2 and halides of Si, Ga, Ge and Sn), BEB on Hartree–Fock's levels is off by a mean of 1.54 Å² (20.6%), and it misses the limits that were set beforehand (20% in values, 50% in their differences, and 85% of those with the right sign). Its mean signed error is -9.8%, and its largest is 3.71 Å². Its differences between related molecules are 38% off, and 10 of the 11 that are clearly not zero have the right sign. On those 13, BEB on G₀W₀'s levels is off by 22.7%, and misses the limits too. On 7 more (alcohols, oxides of nitrogen and C2H2), which are too few to judge, the two are off by 12.5% and 20.6%, or 16.1% and 19.5% with a rough value for SiMe4.", "The rates, and the cross sections away from the peak, aren't checked.", "On 240 measured photoelectron bands up to 20 eV, of 50 small closed-shell molecules with no metal (matched in order), G₀W₀ is off by a mean of 0.24 eV (1.6%) and at most 1.0 eV, which passes the limit of 3% that was set beforehand. On 58 measured first bands of closed shells, many with heavy atoms, G₀W₀ is off by a mean of 0.15 eV (1.3%) and at most 0.5 eV, which passes the limit of 3% that was set beforehand. Radicals' aren't checked.", "On 16 measured polarisabilities (of hydrides, halides, three metallocenes and OsO4), ωB97M-V is off by a mean of 0.31 Å³ (3.6%), which passes the limit of 6% that was set beforehand, as do its trends. It had no case like this one, so this counts as unchecked."], "vertical_ionisation_energy_eV": {"ωB97M-V": 7.79, "PBE0-D3(BJ)": 7.88, "r²SCAN-D4": 7.83, "B2GP-PLYP-D3(BJ)": 7.76, "CCSD(T)": 7.79}, "Hartree–Fock_orbitals_[binding_eV,kinetic_eV,electrons]": [[8.6, 26.3, 1, "moved to the ionisation energy"], [11.9, 34.6, 1], [12.7, 41.8, 1], [13.5, 58.4, 1], [14.1, 56.2, 1], [14.4, 60.5, 1], [15.0, 56.1, 2], [15.6, 50.6, 1], [16.5, 51.7, 1], [17.1, 50.8, 1], [18.9, 48.6, 2], [21.4, 34.8, 1], [22.5, 30.5, 1], [35.9, 73.4, 2], [36.9, 66.8, 2], [559.7, 794.5, 4]], "BEB_cross_section_Å²": {"8 eV": 0.028, "10 eV": 0.306, "12 eV": 0.559, "15 eV": 1.11, "20 eV": 2.44, "30 eV": 4.55, "50 eV": 6.4, "70 eV": 6.9, "100 eV": 6.85, "200 eV": 5.61, "500 eV": 3.38, "1000 eV": 2.07}, "its_peak": {"eV": 80, "Å²": 6.95}, "BEB_rate_coefficient_for_Maxwellian_electrons_m³_per_s": {"kT = 2 eV": {"value": 3.3e-16, "with_the_methods'_highest_and_lowest_ionisation_energies": [3.1e-16, 3.4e-16]}, "kT = 3 eV": {"value": 1.9e-15, "with_the_methods'_highest_and_lowest_ionisation_energies": [1.8e-15, 1.9e-15]}, "kT = 5 eV": {"value": 1e-14, "with_the_methods'_highest_and_lowest_ionisation_energies": [9.8e-15, 1e-14]}, "kT = 10 eV": {"value": 4.8e-14, "with_the_methods'_highest_and_lowest_ionisation_energies": [4.7e-14, 4.8e-14]}}, "on_G₀W₀'s_levels": {"G₀W₀_levels_[binding_eV,kinetic_eV,electrons,make-up]": [[7.9, 29.4, 1, "76% As 4p, 22% O 2p"], [11.5, 46.3, 1, "59% O 2p"], [11.9, 49.4, 1, "65% O 2p"], [12.0, 55.8, 1, "87% O 2p"], [12.7, 56.3, 2, "86% O 2p"], [13.3, 56.0, 1, "82% O 2p"], [13.8, 52.9, 2, "82% O 2p"], [15.1, 50.5, 1, "61% O 2p"], [15.5, 49.9, 1, "60% O 2p"], [17.6, 49.7, 2, "70% O 2p"], [19.9, 33.5, 1, "47% O 2p, 42% As 4s"], [20.5, 31.2, 1, "48% As 4s, 41% O 2p"], [30.9, 74.1, 2, "76% O 2s"], [31.8, 66.0, 2, "68% O 2s"], [523.2, 793.9, 4, "100% O 1s", "DFT's"]], "BEB_cross_section_Å²": {"8 eV": 0.0113, "10 eV": 0.261, "12 eV": 0.514, "15 eV": 1.31, "20 eV": 2.89, "30 eV": 5.22, "50 eV": 7.24, "70 eV": 7.75, "100 eV": 7.66, "200 eV": 6.24, "500 eV": 3.74, "1000 eV": 2.29}, "its_peak": {"eV": 78, "Å²": 7.79}, "BEB_rate_coefficient_for_Maxwellian_electrons_m³_per_s": {"kT = 2 eV": 3.2e-16, "kT = 3 eV": 2e-15, "kT = 5 eV": 1.1e-14, "kT = 10 eV": 5.4e-14}, "agreement": "Its first level, at 7.90 eV, is 2% above ωB97M-V's vertical ionisation energy. Its peak is 12% above that on Hartree–Fock's levels, and its rate at kT = 3 eV is 7% above theirs."}, "in_ωB97M-V": {"dipole_moment_D": 2.0, "mean_polarisability_Å³": 6.08}, "atoms_in_ωB97X-D3(BJ)_Å": "As 0.000 0.000 0.000; O 0.172 1.252 1.275; H -0.644 1.376 1.770; O 1.667 -0.581 0.146; H 2.073 -0.201 0.935", "run_times": ["ωB97X-D3(BJ) relaxations of a neutral species, with its vibrations, and its single points in four functionals and with spin–orbit coupling, and its ions at that structure, its Hartree–Fock orbitals and its dipole in small fields, in PySCF (5 atoms): 177 s on 4 vCPUs (AMD EPYC).", "ωB97X-D3(BJ) single points of a neutral and its cation, with the neutral's Hartree–Fock orbitals and G0W0 levels, in PySCF (5 atoms): 23 s on 4 vCPUs (AMD EPYC)."]}